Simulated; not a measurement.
{"formula": "TaNb2VSe8", "space_group": "R3m", "property": "magnetocrystalline anisotropy and orbital moments", "method": {"name": "r²SCAN with spin–orbit coupling, in the projected form, by second variation, summed by tetrahedra", "program": "dft", "known_error": "On 20 ferromagnetic metals in our tests, given their measured structures and orders, it had the measured easy direction for 16 and the anisotropy constant within a factor of two for 10, but another order can reverse its sign. r²SCAN has no unique form for spins that can tilt. On 60 random magnets with small cells, in the DFT code but with smearing, older PAW data and coarser k-meshes, the spin–orbit part in its multicollinear form, which we trust less, differed from the projected form's by a median of 21%, and had the other sign for 6. In the projected form, second variation came within 10% of self-consistent runs for 56 of the 58 of those that had both."}, "notes": ["These values belong to the calculated collinear order, which may well not be the real one, and another order would have others.", "With so heavy an element, second variation can be a third off a self-consistent result.", "The anisotropy is for 0 K, and includes the dipolar energy. We haven't tested the orbital moments against measurements.", "An element's sites are numbered as they come in the structure.", "The remaining notes are on the crystal's structure and ground state.", "Without a U, r²SCAN+rVV10 can turn an insulating sulfide or selenide with moments into a metal, as r²SCAN did GaV₄S₈ in our tests, though most such metals had no gap in HSE06 either.", "r²SCAN+rVV10 can give a metal moments that are too large, or that the real one lacks, and can choose the wrong order."], "caution": "The crystal's structure or ground state is in some doubt; see the notes after the results.", "values": {"anisotropy_constant_MJ_per_m3": -5.32, "anisotropy_energy_meV_per_magnetic_atom": -2.2, "easy_plane_at_right_angles_to": "c", "direction_is_clear_of_the_k_point_error": true, "spin_magnetisation_T": 0.16, "orbital_moments_μB": {"spins along c": {"Ta": -0.027, "Nb1": 0.0, "Nb2": 0.001, "V": -0.012, "Se1": 0.004, "Se2": 0.004, "Se3": 0.002}, "spins along a": {"Ta": -0.012, "Nb1": 0.005, "Nb2": 0.005, "V": -0.002, "Se1": 0.007, "Se2": 0.007, "Se3": 0.004}}}, "structure": {"cell": {"a": 3.441, "c": 77.075}, "sites": [["Ta", "3a", 0, 0, 0], ["Nb", "3a", 0, 0, 0.249], ["Nb", "3a", 0, 0, 0.4982], ["V", "3a", 0, 0, 0.7493], ["Se", "3a", 0, 0, 0.0625], ["Se", "3a", 0, 0, 0.1029], ["Se", "3a", 0, 0, 0.3117], ["Se", "3a", 0, 0, 0.355], ["Se", "3a", 0, 0, 0.5606], ["Se", "3a", 0, 0, 0.6042], ["Se", "3a", 0, 0, 0.8098], ["Se", "3a", 0, 0, 0.8533]], "relaxed_in": "r²SCAN+rVV10", "starting_structure": "a calculated one, made by putting other elements into a structure from the Materials Project or the Crystallography Open Database and relaxing it with the learned potential PET-OMat"}, "ground_state": {"method": "r²SCAN+rVV10", "program": "dft", "energy_above_hull_meV_per_atom": 19, "magnetic_order": "ferromagnetic", "kind_of_order_is_decided_in_this_method": false}, "notes_on_the_results": {"notes": ["Spin–orbit coupling is added to the collinear state by second variation. In r²SCAN the spin moments within atomic spheres are Ta 0.37, Nb1 0.54, Nb2 0.53, V 1.14, Se1 −0.12, Se2 −0.12 μB. The magnetic atoms are taken to be those of Ta, Nb1, Nb2 and V.", "The spins lie in the plane at right angles to c. Along c they cost 2.19 meV per magnetic atom more, so K = −5.32 MJ/m³, to within about 0.16 from the k-points and how they are summed.", "In meV per magnetic atom, the energy along a less that along c is made of −2.05 from spin–orbit coupling in second variation with smearing, −0.13 from removing the smearing and −0.01 from the dipolar fields between the atoms (without a sample's shape). Half the change in each element's spin–orbit energy is Ta −1.07, Nb −0.44, V −0.02, Se −0.39. That splits what two elements cause together equally between them, and would add up to the first part if second order were exact.", "Orbital moments are means over a site's atoms, projected on orthogonalised (Löwdin) atomic orbitals, in second variation, and positive where parallel to the atom's spin.", "The anisotropy field 2|K|/M would be 85.4 T, but no field, magnetic hardness or energy product is given as a value where μ₀M is under 0.2 T.", "The dipolar part is summed over the spin density of the run without spin–orbit coupling. It leaves out each atom's field on itself, taking an atom to be all the points that lie nearest to it.", "In its projected form, r²SCAN sees the spin density only along the direction that is being tested, so a tilt of the spins away from that direction has no exchange field.", "The finest k-mesh has 1,352 points. The directions' energies are summed on it by tetrahedra, which have no smearing but converge more slowly with the k-mesh. The density, the spin and orbital moments and the elements' shares have a Gaussian smearing of 0.1 eV. The PAW data and the cutoff, of 495 eV, are the defaults of the DFT code.", "The remaining notes are on the crystal's structure and ground state.", "The crystal's relaxation moved far from the starting structure.", "The magnetic order is undecided, since the lowest states are too close to rank with confidence."]}, "run_times": {"this_property": ["r²SCAN single point (12 atoms, 169 k-points, spin-polarised): 98 s on 4 vCPUs (Intel Xeon).", "NumPy and SciPy, dipolar sum over the spin density: 14 s on 4 vCPUs (Intel Xeon).", "r²SCAN single point with force-theorem magnetic anisotropy, continued from the converged state, 2 runs (12 atoms, 169 k-points, spin-polarised): 3.5 min and 12 min (1,352-point k-mesh for the non-self-consistent bands) on 4 vCPUs (Intel Xeon).", "Together these used 70 vCPU-minutes."]}}